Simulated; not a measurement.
{"formula": "Zn2In2S5", "space_group": "R3m", "property": "relaxed structure and ground state", "method": {"name": "PBE", "program": "dft", "in_general": "The crystal is relaxed with density functional theory in a plane-wave PAW code, using PBE, a GGA functional, with spin. DFT starts from a learned potential's guess (PET-MAD or PET-OMat) where that lies near the starting structure, and from the starting structure too where the guess goes far. A few collinear magnetic orders are tried wherever a moment survives, and the relaxation keeps the starting symmetry unless such an order lowers it. All this is at 0 K, for perfectly ordered crystals, without zero-point energy, spin–orbit coupling, a Hubbard U or long-range dispersion forces."}, "structure": {"cell": {"a": 3.919, "c": 46.352}, "sites": [["Zn", "3a", 0, 0, 0], ["Zn", "3a", 0, 0, 0.1701], ["In", "3a", 0, 0, 0.4065], ["In", "3a", 0, 0, 0.5858], ["S", "3a", 0, 0, 0.0957], ["S", "3a", 0, 0, 0.2245], ["S", "3a", 0, 0, 0.3522], ["S", "3a", 0, 0, 0.49], ["S", "3a", 0, 0, 0.9514]], "relaxed_in": "PBE", "starting_structure": "a calculated one from the Materials Project", "before_relaxation": {"space_group": "R3m", "cell": {"a": 3.922, "c": 46.897}, "sites": [["Zn", "3a", 0, 0, 0], ["Zn", "3a", 0, 0, 0.1711], ["In", "3a", 0, 0, 0.4051], ["In", "3a", 0, 0, 0.5868], ["S", "3a", 0, 0, 0.094], ["S", "3a", 0, 0, 0.2259], ["S", "3a", 0, 0, 0.3517], ["S", "3a", 0, 0, 0.4911], ["S", "3a", 0, 0, 0.9521]]}}, "values": {"volume_Å3_per_atom": 22.84, "density_g_per_cm3": 4.21, "formation_energy_eV_per_atom": -0.609, "band_gap_eV": 0.0, "magnetic_order": "none"}, "notes_on_the_results": {"notes": ["Relaxed Zn₂In₂S₅: space group R3m, 9 atoms in the primitive cell, 22.84 Å³ per atom, 4.21 g/cm³", "Neighbours: Zn1 and Zn2 have 4 S at 2.25 to 2.52 Å [ZnS₄ tetrahedron, angles 105 to 113°]. In1 has 4 S (3 at 2.49 and 1 at 2.52 Å) [InS₄ tetrahedron, angles 104 to 115°]. In2 has 6 S (3 at 2.61 and 3 at 2.71 Å) [InS₆ octahedron, angles 85 to 97°]. S1 has 3 In at 2.49 Å. S2 has 1 Zn at 2.52 Å and 3 In at 2.61 Å. S3 has 3 Zn at 2.43 Å and 1 In at 2.52 Å. S4 has 3 Zn at 2.35 Å. S5 has 1 Zn at 2.25 Å and 3 In at 2.71 Å. The shortest Zn–Zn distance is 3.92 Å and In–In 3.92 Å.", "The strongest bonds, judged by their lengths, form layers, and the shortest contact between those is Zn–S at 3.45 Å.", "Formation energy: −0.609 eV per atom, from hcp Zn (space group P6_3/mmc), tetragonal In (space group I4/mmm) and orthorhombic S₈ (space group Fddd).", "Magnetism: no moments. No lower state came from starting with parallel spins.", "Band gap (PBE): none, or under 0.05 eV, as the valence and conduction bands touch or nearly do. The density of states at the Fermi level, averaged over about 0.1 eV, is under 0.02 per eV per atom."]}, "run_times": {"this_calculation": ["PBE single point, 4 runs (9 atoms): from 4 s (196 k-points, light settings) to 7 s (196 k-points, spin-polarised, light settings) on 4 vCPUs (AMD EPYC), summing to 24 s.", "PBE relaxation (9 atoms, 200 k-points, 9 steps): 18 s on 4 vCPUs (AMD EPYC).", "PBE relaxation (9 atoms, 578 k-points, 2 steps): 10 s on 16 vCPUs (Intel Xeon).", "PBE single point with band energies, 2 runs (9 atoms, 200 k-points): 8 s (bands at 14 k-points) and 17 s (bands at 148 k-points) on 4 vCPUs (AMD EPYC).", "PBE single point with band energies (9 atoms, 200 k-points, bands at 495 k-points): 18 s on 16 vCPUs (AMD EPYC).", "Together these used 12 vCPU-minutes."]}}